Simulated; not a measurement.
{"formula": "MgZnSe2", "space_group": "R3m", "property": "point defect", "of": {"defect": "Al on Zn's site"}, "method": {"name": "r²SCAN+rVV10 supercell at one k-point, searched from several starting structures in PBEsol, corrected for its size, and set against HSE06's band edges", "program": "VASP 6.6.1, with our DFT code for the band edges and the permittivity, and pydefect 0.10.1 for the correction"}, "notes": ["Charges from +1 to −1 were calculated, in a supercell of 48 atoms whose images lie 10.8 Å apart. There, at one mean-value k-point, away from Γ, VASP relaxed twelve defect structures with PBEsol, and then, with r²SCAN+rVV10, the best at each charge that the defect held. A relaxation stops, often at its first step in the second functional, once it is predicted to gain under 4 meV more in the first or 8 meV in the second, and that gain is counted. One that runs out of steps may have up to 50 meV left. The size correction (after Kumagai and Oba) uses a static permittivity of 7.7 to 8.2 by axis.", "The remaining notes are on the crystal's structure and ground state.", "The gap in r²SCAN+rVV10 is typically 20 to 30% too narrow, by our tests."], "caution": "Some of these results are doubtful; see the notes after them.", "structure": {"cell": {"a": 4.084, "c": 20.106}, "sites": [["Mg", "3a", 0, 0, 0], ["Zn", "3a", 0, 0, 0.5001], ["Se", "3a", 0, 0, 0.1279], ["Se", "3a", 0, 0, 0.6216]], "relaxed_in": "r²SCAN+rVV10", "starting_structure": "a calculated one from the Alexandria database"}, "values": {"host_band_gap_eV": 2.77, "stable_charges": [1, 0], "transition_levels": [{"charges": "+1/0", "above_valence_band_eV": 2.73, "below_conduction_band_eV": 0.04, "kind": "shallow donor"}], "formation_energy_with_fermi_level_at_valence_band_top_eV": {"+1": -1.8, "0": 0.93, "-1": 4.43}, "formation_energy_with_fermi_level_in_mid_gap_eV": -0.42, "growth_for_these_energies": {"favours_the_defect": "most", "chemical_potentials_from_elements_at_0_K_eV": {"Al": -0.1, "Zn": 0.0}, "in_equilibrium_with": ["the phases into which the crystal would decompose, in its place", "elemental Zn", "solid ZnSe from the Materials Project", "solid ZnAl₂Se₄ from the Materials Project"]}}, "ground_state": {"method": "r²SCAN+rVV10", "program": "our DFT code", "energy_above_hull_meV_per_atom": 32, "magnetic_order": "none"}, "notes_on_the_results": {"notes": ["Aligned by the mean electrostatic potential, HSE06's valence-band top lies 0.33 eV below r²SCAN+rVV10's, and its conduction-band bottom 0.21 eV above r²SCAN+rVV10's, whose gap is 2.22 eV with the supercell's settings. Unless it is said below, a deep level stays put while those edges move, so its depth changes by that edge's shift.", "The level (+1/0) is shallow: no deeper state of its electron was found by a search that began in PBEsol, and a hydrogen-like model with a calculated band mass of 0.17 free-electron masses binds it by roughly 0.035 eV. No negative state was found to be stable in the gap (though the crossing (+1/−1) lies only 0.35 eV inside the conduction band).", "At a charge of +1, it has 4 Se at 2.39 to 2.43 Å, where Zn had 4 Se at 2.44 to 2.48 Å.", "At a charge of −1 it or the atoms near it can rearrange, but the best such structure that was found misses being stable by 0.73 eV where it comes nearest: it has 3 Se at 2.54 Å and 3 Mg at 2.98 to 3.05 Å, where Zn had 4 Se at 2.44 to 2.48 Å (of which 1 Se is now 3.28 Å away), and lies 1.1 Å off the site.", "These energies put the crystal 32 meV per atom above its competing phases of other formulas, so it is taken as level with them, which narrows the chemical potentials' range or fixes them.", "With the Fermi level less than 1.80 eV above the valence-band top its energy is below zero, so it would form until it had pushed the Fermi level back.", "Only the nearest neighbours are listed, so longer bonds may be left out. HSE06 often makes so wide a gap too narrow, by a few tenths of an eV or, in the widest, by over 2 eV, so levels may lie further from one edge or both than is given, and one just inside the true gap may be missed. The edges' error also passes into the formation energies of charged states, and of those with a shallow or localised carrier.", "The remaining notes are on the crystal's structure and ground state.", "Another structure of this formula, one from Alexandria in space group Pna2_1, lies 8 meV per atom below the crystal."], "on_the_method": {"known_error": "Twenty donors' levels were 0.15 eV from measured ones on average, but the seven deeper than 0.1 eV were 0.4 off and the worst 1.4; formation energies were 0.5 eV off for Schottky and Frenkel pairs, nearly all in halides, and a like calculation of neutral oxygen vacancies was 0.8 eV off."}}, "run_times": {"this_property": ["Our DFT code, r²SCAN single point, 2 runs (4 atoms): 5 s (108 k-points) and 8 s (500 k-points) on 4 vCPUs (AMD EPYC).", "Our DFT code, r²SCAN single point with band energies, 2 runs (4 atoms, 108 k-points): 4 s (bands at 3 k-points) and 6 s (bands at 68 k-points) on 4 vCPUs (AMD EPYC).", "Our DFT code, HSE06 single point (4 atoms, 108 k-points): 12 s on 16 vCPUs (AMD EPYC).", "Our DFT code, r²SCAN single point with band energies (4 atoms, 196 k-points, bands at 4 k-points): 4 s on 4 vCPUs (AMD EPYC).", "Our DFT code, r²SCAN DFPT Γ-point phonons, permittivity and Born charges with their ground state (4 atoms, 196 k-points, further k-points of its own for the field's response): 30 s on 4 vCPUs (AMD EPYC).", "pydefect, finite-size charge corrections, 11 runs: 2 to 3 s each on 4 vCPUs (AMD EPYC), summing to 26 s.", "Its runs, timed or not, include those on the perfect crystal, and any on an element, but not those behind its hull of competing phases."]}}